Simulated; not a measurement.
{"series": "Mo(CH2CHCH2)Cp(CO)2* + H* → Mo(CH2CHCH2)(CO)2* + CpH* (CpH is cyclopentadiene, C5H6) (Cp is cyclopentadienyl, C5H5) on Mo(110)", "what_changes": "the layer that covers the face", "about": "These values are gathered from the members' own records, and the series may have further members that aren't given here. A pair of members is compared in the methods that have both. The methods disagree on it if two put it in opposite orders, each by more than any stated margin, and it's otherwise too close to tell if one is within that margin. Signs are counted likewise. A percentage is null where the mean size is within the margin. Agreement between methods doesn't show that they're right.", "quantities": [{"quantity": "the top above the reactants, in eV", "methods_and_checks": ["Plane-wave PAW DFT. rev-vdW-DF2 made the structures and vibrations, from starts that learned potentials proposed, and r²SCAN+rVV10, optB88-vdW and RPBE are single points on those structures. optB88-vdW is close kin to rev-vdW-DF2, so their agreement shows little. RPBE has no dispersion, so it binds large fragments too weakly, to the slab and to each other. A star marks what is adsorbed. Energies are electronic, with no zero-point energy unless they say so. PET-MAD ran with D3 dispersion. A covered cell keeps its whole layer, and no barrier to getting through that is counted. Against 15 barriers of small molecules on Ru, Rh, Ir and NiAl, derived from measurements (three are those of functionals that match molecular beams, one of them RPBE), the mean absolute error was 0.41 eV (46% of the mean size) in rev-vdW-DF2, 0.50 (55%) in r²SCAN+rVV10, 0.35 (39%) in optB88-vdW and 0.16 (18%) in RPBE. On average rev-vdW-DF2 put the 7 from the gas 0.56 eV (77%) too low, the 5 splittings on the surface 0.29 eV (31%) too low and the 3 recombinations 0.28 eV (22%) too high. In rev-vdW-DF2, 29 differences between them of over 0.2 eV (0.87 on average) were 58% off, and 86% had the right sign. So rev-vdW-DF2 missed our pass mark (0.2 eV and 25%, with differences under 50% off and 85% right in sign). RPBE met it. Trends between faces are barely tested. No measured case had a halogen, a precursor or a large ligand, or was on Mo or a silicide. That check is of clean faces. Among spectators only two values were checked, water's binding among O on Ru and CO's barrier to burning among O on Rh (with 0.44 of a layer, against the measured 0.5), and the mean absolute error was 0.18 eV (20% of the mean size) in rev-vdW-DF2, 0.33 (37%) in r²SCAN+rVV10, 0.18 (21%) in optB88-vdW and 0.27 (30%) in RPBE. These are too few for a pass."], "members": [{"member": "none", "note": "On the lowest proposed path DFT couldn't converge this step's saddle, so the barrier is only an estimate, which may be too high or too low.", "r²SCAN+rVV10": 3.11, "optB88-vdW": 2.82, "RPBE": 2.87}, {"member": "H*, 20 in the cell, or 11.4 a nm²", "note": "On the lowest proposed path DFT couldn't converge this step's saddle, so the barrier is only an estimate, which may be too high or too low. Its own record lists doubts.", "r²SCAN+rVV10": 3.89, "optB88-vdW": 3.36, "RPBE": 3.07}]}]}